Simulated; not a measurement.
{"formula": "IrSb", "space_group": "P6_3/mmc", "property": "vacancy", "of": {"defect": "Ir vacancy", "charge": 0}, "method": {"name": "r²SCAN supercell, relaxed in a fixed cell", "program": "dft", "known_error": "In 25 pure metals the vacancy's energy was 0.3 eV from the measured one on average and up to 1.1 eV off; no alloy or metallic compound was checked, and of magnetic compounds only two oxides, whose O vacancies were 0.3 and 0.9 eV too high."}, "notes": ["It is in a supercell of 48 atoms that repeats every 9.8 Å.", "The values leave out spin–orbit coupling."], "values": {"formation_energy_with_its_atom_put_in_its_element_eV": -0.22, "the_same_with_no_atom_moved_eV": 0.1, "element_as": "fcc Ir (space group Fm-3m)", "change_of_net_moment_muB": 0.0}, "structure": {"cell": {"a": 4.029, "c": 5.561}, "sites": [["Ir", "2a", 0, 0, 0], ["Sb", "2c", "1/3", "2/3", 0.25]], "relaxed_in": "r²SCAN", "starting_structure": "a calculated one from the Materials Project"}, "ground_state": {"method": "r²SCAN", "program": "dft", "energy_above_hull_meV_per_atom": 95, "magnetic_order": "none"}, "notes_on_the_results": {"notes": ["Since its energy is below zero, the perfect crystal would give up some Ir to the element.", "Relaxing moves the nearest atoms: 6 Sb by 0.01 Å outwards; 2 Ir by 0.02 Å inwards.", "A learned potential (PET-OMat) gave DFT its first guess, and found no other low minimum by pushing the atoms around this vacancy."]}, "run_times": {"this_property": ["The learned potential PET-OMat, relaxations of a supercell with a vacancy (47 atoms, 1 defect position): 20 s on 16 vCPUs (Intel Xeon).", "r²SCAN relaxation in a fixed cell, 2 runs (3×3×3 k-mesh): 40 s (48 atoms, 4 steps) and 2.2 min (47 atoms, 6 steps) on 4 vCPUs.", "r²SCAN single point, 6 runs: from 4 s (4 atoms, 324 k-points) to 2.9 min (47 atoms, 3×3×3 k-mesh, spin-polarised) on 4 vCPUs, summing to 8.4 min.", "Together these used 50 vCPU-minutes.", "Its runs, timed or not, include those on the perfect crystal, but not any shared ones behind its element's energy."]}}